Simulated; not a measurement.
{"formula": "NiUO4", "space_group": "Imma", "property": "altermagnetism and spin splitting", "method": {"name": "r²SCAN+U (U = 2.4 eV on Ni and 1 eV on uranium)", "program": "dft", "known_error": "Its classing of a given order agreed with a second analysis for all 137 antiferromagnets in our tests, so it is as sure as the calculated order and structure."}, "notes": ["The values leave out spin–orbit coupling.", "The remaining notes are on the crystal's structure and ground state.", "In our tests on oxides of divalent Mn or Ni, the gap in r²SCAN with a U was mostly too narrow, by up to 1.8 eV.", "With spin–orbit coupling a gap in r²SCAN+U is usually too narrow, so it needn't be nearer the real one than the gap without.", "r²SCAN+U can choose the wrong magnetic order, or give one to a crystal that really has none."], "values": {"is_altermagnet": false, "largest_spin_moment_within_a_sphere_μB": 1.69, "best_other_order_less_best_altermagnet_meV_per_magnetic_atom": -3.8}, "structure": {"cell": {"a": 6.489, "b": 6.899, "c": 6.498}, "sites": [["Ni", "4a", 0, 0, 0], ["U", "4e", 0, 0.25, 0.4663], ["O", "8h", 0, 0.0245, 0.6951], ["O", "8i", 0.1975, 0.25, 0.0308]], "relaxed_in": "r²SCAN+U (U = 2.4 eV on Ni and 1 eV on uranium)", "starting_structure": "a calculated one from the Open Quantum Materials Database"}, "ground_state": {"method": "r²SCAN+U", "program": "dft", "energy_above_hull_meV_per_atom": 10, "magnetic_order": "antiferromagnetic"}, "notes_on_the_results": {"notes": ["In the calculated order, spins are opposed in all of the Ni–Ni pairs at 3.45 Å and in half at 4.59 Å. The real crystal's pattern can be another.", "It isn't an altermagnet, since a translation takes one spin's atoms to the other's, which makes the two spins' bands the same at every k-point. Of the orders that were searched, the best altermagnet lies 3.8 meV per Ni higher. That compares the best order of each sort on the structure and k-points of the search's rougher runs, and so leaves out what each gains by relaxing."]}}